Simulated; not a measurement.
{"formula": "CeAl4", "space_group": "I4/mmm", "property": "a calculation that gave no result", "of": {"calculation": "magnetocrystalline anisotropy", "settings": {"functional": "r2SCAN", "self-consistent": false}}, "method": {"name": "magnetocrystalline anisotropy, for the crystal as relaxed in r²SCAN", "program": "dft"}, "notes": ["The remaining notes are on the crystal's structure and ground state.", "r²SCAN leaves the 4f electron of trivalent Ce at the Fermi level, which can make an insulator a metal. A partly filled 4f shell has several states in r²SCAN, and a calculation can end in one that is up to 0.1 eV per atom above the lowest.", "r²SCAN can give a metal moments that are too large, or that the real one lacks, and can choose the wrong order."], "caution": "The crystal's structure or ground state is in some doubt; see the notes after the results.", "structure": {"cell": {"a": 4.292, "c": 11.174}, "sites": [["Ce", "2a", 0, 0, 0], ["Al", "4d", 0, 0.5, 0.25], ["Al", "4e", 0, 0, 0.3868]], "relaxed_in": "r²SCAN", "starting_structure": "a calculated one from the Materials Project"}, "ground_state": {"method": "r²SCAN", "program": "dft", "energy_above_hull_meV_per_atom": 29, "magnetic_order": "ferromagnetic", "kind_of_order_is_decided_in_this_method": false}, "notes_on_the_results": {"notes": ["The anisotropy is not settled, since the spins' response to spin–orbit coupling could not be solved.", "The remaining notes are on the crystal's structure and ground state.", "Another structure of this formula, one built by analogy with a form of SmAl₄, in space group Imma, lies 8 meV per atom below the crystal.", "The magnetic order is undecided, since the lowest states are too close to rank with confidence."]}, "run_times": {"this_calculation": ["r²SCAN single point with force-theorem magnetic anisotropy, stopped by an error (5 atoms, 432 k-points, spin-polarised): 23 s on 16 vCPUs (AMD EPYC)."]}}